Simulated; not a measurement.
{"formula": "VRuP2", "space_group": "Pmc2_1", "property": "orbital make-up of the electronic states", "method": {"name": "r²SCAN, with Löwdin's projections of the states", "program": "our DFT code", "known_error": "In our tests on 61 crystals, our DFT code and VASP agreed within 0.05 eV on a centre and 1 point on a share nine times in ten, but another choice of orbitals often changes a share by 10 to 60% of itself, and typically moves a centre by 0.1 eV, or by 0.3 for an early metal's d and 0.7 for a metal's p."}, "notes": ["Our DFT code projects the states on free atoms' orbitals, made orthogonal by Löwdin's method, and our own script averages over energy, so counts and shares are approximate.", "A shell's centre is the mean energy of the middle 80% of its filled states, over all its element's atoms, and its marks are the means around their 10% and 90% points. Its count includes its share of the bonds, so a formally empty shell has one too.", "Energies are from the Fermi level, and states are counted down to −12 eV, or −17 for V 3d and P 3p. A shell may have gaps between its marks, so its centre is a mean and needn't be a level. Weight in a distant band can pull a mark far out, and the centre too.", "Densities of states are of both spins, and are converged to about 5%, except beside narrow peaks and in dips. Those at the Fermi level are averaged over about 0.1 eV, so beside a steep edge they take in its tail.", "The rest of the states lies in shells that aren't named, such as most elements' outer s, or in no orbital, as between the atoms. Most metals' empty p shells aren't projected on, so their neighbours' counts and shares take in part of that weight.", "The remaining notes are on the crystal's structure and ground state.", "r²SCAN can give a metal moments that are too large, or that the real one lacks, and can choose the wrong order."], "structure": {"cell": {"a": 3.212, "b": 6.17, "c": 5.43}, "sites": [["V", "2a", 0, 0.0402, 0], ["Ru", "2b", 0.5, 0.4392, 0.0089], ["P", "2a", 0, 0.3193, 0.3152], ["P", "2b", 0.5, 0.1849, 0.6899]], "relaxed_in": "r²SCAN", "starting_structure": "a calculated one, made by putting other elements into a structure from the Materials Project or the Crystallography Open Database and relaxing it with the learned potential PET-OMat"}, "values": {"filled_shells": {"V 3d": {"electrons_per_atom": 4.0, "centre_eV": -2.27, "lower_mark_eV": -6.1, "upper_mark_eV": -0.4}, "Ru 4d": {"electrons_per_atom": 7.3, "centre_eV": -3.33, "lower_mark_eV": -6.6, "upper_mark_eV": -0.9}, "P 3p": {"electrons_per_atom": 3.5, "centre_eV": -4.72, "lower_mark_eV": -7.5, "upper_mark_eV": -2.1}}, "states_at_the_fermi_level_per_eV_per_atom": 0.44, "mean_states_per_eV_per_atom_in_ranges_from_the_fermi_level": {"−1.5 to 0 eV": 0.54, "−0.3 to 0 eV": 0.58, "0 to 0.3 eV": 0.45, "0 to 1.5 eV": 0.62}, "shares_at_the_fermi_level_percent": {"V 3d": 54, "Ru 4d": 30, "P 3p": 10, "the rest": 6}, "states_at_the_fermi_level_per_eV_per_atom_of_its_element": {"V 3d": 0.96, "Ru 4d": 0.53, "P 3p": 0.092}}, "ground_state": {"method": "r²SCAN", "program": "our DFT code", "energy_above_hull_meV_per_atom": 55, "magnetic_order": "antiferromagnetic"}, "notes_on_the_results": {"notes": ["Within 1.5 eV of the Fermi level the density of states, per eV and atom and averaged over about 0.1 eV, is highest (0.91) at +0.80 eV. It stays above half of that from +0.23 to +1.08 eV. Within 1.5 eV of the Fermi level it is lowest (0.22) at −1.30 eV."]}, "run_times": {"this_property": ["Our DFT code, r²SCAN single point with density of states (16 atoms, 231 k-points, 1,440-point k-mesh for the density of states, spin-polarised): 1.8 min on 16 vCPUs (AMD EPYC)."]}}